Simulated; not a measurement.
{"formula": "CaS", "space_group": "Fm-3m", "property": "relaxed structure and ground state", "method": {"name": "SCAN", "program": "VASP 6.6.1", "in_general": "The crystal is relaxed with density functional theory in VASP, a plane-wave PAW code, using SCAN, a meta-GGA functional, with spin. DFT starts from a learned potential's guess (PET-MAD or PET-OMat) where that lies near the starting structure, and from the starting structure too where the guess goes far. A few collinear magnetic orders are tried wherever a moment survives, and the relaxation keeps the starting symmetry unless such an order lowers it. All this is at 0 K, for perfectly ordered crystals, without zero-point energy, spin–orbit coupling, a Hubbard U or long-range dispersion forces. VASP gives the energies, forces and stresses, and our own optimiser moves the atoms and the cell, with the stress corrected for the finite cutoff."}, "values": {"volume_Å3_per_atom": 22.94, "density_g_per_cm3": 2.61, "formation_energy_eV_per_atom": -2.466, "band_gap_eV": 2.81, "least_direct_gap_eV": 3.64, "magnetic_order": "none"}, "structure": {"cell": {"a": 5.683}, "sites": [["Ca", "4a", 0, 0, 0], ["S", "4b", 0.5, 0.5, 0.5]], "relaxed_in": "SCAN", "starting_structure": "a measured one from the Crystallography Open Database", "before_relaxation": {"space_group": "Fm-3m", "cell": {"a": 5.69}, "sites": [["Ca", "4a", 0, 0, 0], ["S", "4b", 0.5, 0.5, 0.5]]}}, "measured": ["Measured at an unlisted temperature: a = 5.690 Å (Wyckoff, Crystal Structures, volume 1, 1963; COD 9008606). The relaxed volume is 0.4% smaller."], "notes_on_the_results": {"notes": ["Relaxed CaS: space group Fm-3m, 2 atoms in the primitive cell, 22.94 Å³ per atom, 2.61 g/cm³", "Neighbours: Ca has 6 S at 2.84 Å [CaS₆ octahedron]. S has 6 Ca at 2.84 Å.", "Formation energy: −2.466 eV per atom, from fcc Ca (space group Fm-3m) and orthorhombic S₈ (space group Fddd).", "Magnetism: no moments survive from a start with parallel spins.", "Band gap (SCAN): 2.81 eV, indirect, from Γ to X. The least direct gap is 3.64 eV, at X."]}, "run_times": {"this_calculation": ["VASP, SCAN single point, 2 runs (2 atoms): 14 s (432 k-points) and 17 s (5×5×5 k-mesh, spin-polarised, light settings) on 4 vCPUs (Intel Xeon).", "The learned potential PET-OMat, finite-difference Hessian to precondition DFT's relaxation (2 atoms): 13 s on 4 vCPUs (AMD EPYC).", "VASP, SCAN relaxation (2 atoms, 5×5×5 k-mesh, 3 steps): 25 s on 4 vCPUs (Intel Xeon).", "VASP, SCAN single point with band energies (2 atoms, 6×6×6 k-mesh, bands at 56 k-points): 56 s on 4 vCPUs (AMD EPYC).", "Together these used 8.3 vCPU-minutes."]}}